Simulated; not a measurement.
{"formula": "C10H8CdN6S2", "space_group": "Cmce", "property": "Bader charges", "method": {"name": "r²SCAN+rVV10, with Bader's analysis of the density", "program": "our DFT code", "known_error": "In our tests on over 100 crystals, our DFT code's and VASP's mean charges of an element differed by 0.01 e in the median, and by about 0.3 e at most, in perchlorates, where our DFT code's match a calculation with all the electrons."}, "notes": ["Sites are numbered by element in the order of the structure's list, and are given only where an element's atoms differ by 0.05 e or more.", "A Bader charge is not an oxidation state: in a salt it's usually smaller, and in an alloy it also counts how the atoms share the space.", "Our own script averages the atoms' charges, and gives any maximum of the density on a bond between two like atoms of a non-metal or metalloid to those atoms.", "The remaining notes are on the crystal's structure and ground state.", "The gap in r²SCAN+rVV10 is typically 20 to 30% too narrow, by our tests."], "structure": {"cell": {"a": 9.979, "b": 14.988, "c": 8.576}, "sites": [["Cd", "4a", 0, 0, 0], ["C", "8e", 0.25, 0.0363, 0.25], ["C", "8e", 0.25, 0.2147, 0.25], ["C", "8f", 0, 0.1217, 0.6983], ["C", "16g", 0.1719, 0.1665, 0.1468], ["N", "8f", 0, 0.1167, 0.8363], ["N", "16g", 0.1687, 0.0772, 0.1501], ["H", "8e", 0.25, 0.2868, 0.25], ["H", "8e", 0.25, 0.4639, 0.25], ["H", "16g", 0.1102, 0.1991, 0.0596], ["S", "8f", 0, 0.1307, 0.5114]], "relaxed_in": "r²SCAN+rVV10", "starting_structure": "a measured one from the Crystallography Open Database"}, "values": {"mean_charges_e": {"Cd": 1.32, "C": 0.55, "N": -1.37, "H": 0.12, "S": 0.22}, "charges_of_unlike_sites_e": {"C1": 1.2, "C2": 0.02, "C3": 0.46, "C4": 0.54, "N1": -1.45, "N2": -1.33}, "mean_basin_volumes_Å3": {"Cd": 15.0, "C": 10.0, "N": 16.0, "H": 5.8, "S": 31.7}}, "ground_state": {"method": "r²SCAN+rVV10", "program": "our DFT code", "energy_above_hull_meV_per_atom": 245, "magnetic_order": "none"}, "notes_on_the_results": {"notes": ["The remaining notes are on the crystal's structure and ground state.", "Its volume ends 6% smaller than in the measured structure from which it began. The calculation leaves out thermal and zero-point expansion."]}, "run_times": {"this_property": ["Our DFT code, r²SCAN+rVV10 single point with Bader charges (54 atoms, 72 k-points): 29 s on 16 vCPUs (AMD EPYC)."]}}